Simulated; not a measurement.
{"material": "GaN with Sc on 16.7% of the cation sites, with the dopants in quasi-random arrangement 3, stress-free", "series": ["GaN with 8 Sc on cation sites, in a cell of 48 formula units, stress-free: the dopants' arrangement changes", "GaN with n Sc on cation sites, in a cell of 48 formula units, with the dopants in quasi-random arrangement 3, stress-free: the number n changes"], "method": "Plane-wave PAW DFT in our DFT code, with static nuclei, in a neutral periodic cell of 48 formula units, Ga40Sc8N48. Structures were searched with the learned potential PET-MAD, which also proposed the steps, and relaxed on r²SCAN+rVV10's forces at the k-point (¼, ¼, ¼). Values in r²SCAN, PBEsol and LDA are each relaxed again in that functional, on its own lattice, and HSE06's are single points on the r²SCAN+rVV10 structures. Energies, gaps and charges are taken on four k-points that include Γ, after a search for lower electronic states, which also tries spin in the main method, and in the others if the gap is narrow. A gap is between the last filled and the first empty level there, a defect's included. The smooth cutoff is centred at 570 eV, or 510 eV in HSE06. The cell's size and c/a are free, and it keeps its hexagonal shape. The cations are in one fixed quasi-random arrangement. Coordinations are Hoppe's effective ones, with their weighted bond lengths. The dopants' and vacancies' sites aren't searched again in the reversed state, so it can differ in energy. Uniform reversal is a climbing elastic band on which the columns of atoms along c are held in step. The atoms are otherwise free. A barrier is its top over the starting state. That top wasn't tested for a second unstable direction, so a lower way may lie beside it. The polarisation is half the charge that a reversal moves along c, by Berry phases. Those phases, and the images' and the reversed state's energies, are at (¼, ¼, ¼). The steepest slope is the field along c at which the band's own path would run downhill throughout. Nothing is relaxed in a field, so it only estimates the intrinsic coercive field. Real films switch by nuclei and moving walls, at lower fields. The free path holds no atoms, and its barrier depends on the cell's size. It was searched with PET-MAD, on which its way between the saddles rests. The other methods have only the saddle that is highest in the main one.", "known_errors": ["The checks against measurements give mean differences, for r²SCAN+rVV10 unless another method is named. Our marks were set beforehand. A value's is in brackets, and changes between compositions or stresses have to be within 50% of their size, with 80% going the right way.", "The polarisation, against the remanent one of AlScN, AlBN, AlYN, AlGdN, GaScN and ZnMgO films: 7% off on 15 values (mark 10%); the changes are 37% off; 6 of 6 go the right way. This met our marks.", "The steepest slope of a uniform reversal's energy against its polarisation, in stress-free cells, against alloy films' coercive fields: 4.0 times as large on 9 values (mark 50%). This missed our marks. In clamped AlScN it's 6 times. Films switch by nuclei and moving walls.", "That slope's relative changes, against those of coercive fields: the changes are 39% off; 12 of 14 go the right way. This met our marks.", "Barriers have no measured values. Other dopants weren't checked, nor the effects of vacancies.", "VASP's r²SCAN+rVV10 differs by 1% on 6 barriers (of 228 meV per formula unit on average).", "In undoped crystals, on 24 barriers (of 409 meV per formula unit on average), the differences from the RPA are 3% for r²SCAN+rVV10, 4% for r²SCAN, 8% for PBEsol, 4% for LDA and 2% for HSE06.", "The free path is searched twice, the second time harder, and the lower sound one is kept. ", "Our DFT code warns that the Berry phases' mesh is coarse, but 2×2×4 k-points changed 7 polarisations by 0.2% at most.", "Another quasi-random arrangement of the dopants changed 12 uniform barriers by 4% on average, and 19 meV per formula unit at most."], "starting_state": {"r²SCAN+rVV10": {"a_A": 3.234, "c_A": 5.202, "c_over_a": 1.609, "mean_u": 0.38, "least_and_most_buckling_of_a_column_A": [0.49, 0.66], "volume_per_cation_site_A3": 23.55, "by_element": {"Ga": {"coordination": 4.0, "bond_A": 1.953, "bader_charge_e": 1.65}, "Sc": {"coordination": 4.0, "bond_A": 2.065, "bader_charge_e": 1.89}, "N": {"coordination": 3.9, "bond_A": 1.967, "bader_charge_e": -1.69}}}, "gap_eV": {"r²SCAN+rVV10": 2.7, "HSE06": 3.55}}, "uniform_reversal": {"by the layered hexagonal structure": {"motion": "Each buckled layer flattens, and buckles the other way.", "barrier_meV_per_formula_unit": {"r²SCAN+rVV10": 339.5, "r²SCAN": 349.0, "PBEsol": 319.4, "LDA": 328.0, "HSE06": 345.7}, "polarisation_uC_per_cm2": {"r²SCAN+rVV10": 126.6, "r²SCAN": 126.1, "PBEsol": 126.5, "LDA": 129.0}, "steepest_slope_as_a_field_there_and_back_MV_per_cm": {"r²SCAN+rVV10": [31.8, 31.7], "r²SCAN": [32.0, 32.0], "PBEsol": [30.0, 30.0], "LDA": [30.9, 30.9]}, "reversed_state's_energy_meV_per_formula_unit": {"r²SCAN+rVV10": 0.1, "r²SCAN": 0.1, "PBEsol": 0.1, "LDA": 0.1}, "r²SCAN+rVV10": {"anions'_mean_travel_against_the_cations_A": 1.248, "effective_charge_of_an_anion_over_that_travel_e": -2.98, "images": {"charge_switched_uC_per_cm2": [0.0, 6.3, 16.0, 31.1, 54.8, 87.3, 126.6, 165.8, 198.4, 222.1, 237.2, 246.9, 253.2], "energy_meV_per_formula_unit": [0.0, 15.2, 58.8, 127.2, 215.6, 301.1, 339.7, 301.1, 215.6, 127.3, 58.8, 15.2, 0.1], "largest_force_left_eV_per_A": 0.04}}, "top": {"r²SCAN+rVV10": {"a_A": 3.38, "c_A": 4.597, "c_over_a": 1.36, "mean_u": 0.5, "least_and_most_buckling_of_a_column_A": [0.0, 0.0], "volume_per_cation_site_A3": 22.74, "by_element": {"Ga": {"coordination": 3.8, "bond_A": 1.973, "bader_charge_e": 1.69}, "Sc": {"coordination": 4.5, "bond_A": 2.106, "bader_charge_e": 1.9}, "N": {"coordination": 3.9, "bond_A": 1.992, "bader_charge_e": -1.73}}}, "gap_eV": {"r²SCAN+rVV10": 2.01, "HSE06": 2.8}}}}, "lowest_free_path_found": {"search": "PET-MAD relaxed 10 paths, towards 1 reversed state. The one that was kept, by its r²SCAN+rVV10 top, began as the route by the layered hexagonal structure, taken by single columns. It has 20 high summits in PET-MAD, of which r²SCAN+rVV10 refined 1.", "barrier_meV_per_formula_unit": {"r²SCAN+rVV10": 100.8, "r²SCAN": 95.1, "PBEsol": 94.2, "LDA": 100.8, "HSE06": 91.7}, "r²SCAN+rVV10": {"barrier_eV_per_cell": 4.84, "barrier_over_the_lowest_uniform_one": 0.3, "columns_at_the_top": {"under a fifth of the way": 13, "on their way": 1, "over four fifths of the way": 10}}, "top": {"r²SCAN+rVV10": {"a_A": 3.245, "c_A": 5.287, "c_over_a": 1.629, "mean_u": 0.4831, "least_and_most_buckling_of_a_column_A": [-0.7, 0.7], "volume_per_cation_site_A3": 24.1, "by_element": {"Ga": {"coordination": 3.9, "bond_A": 1.948, "bader_charge_e": 1.66}, "Sc": {"coordination": 4.0, "bond_A": 2.066, "bader_charge_e": 1.9}, "N": {"coordination": 3.9, "bond_A": 1.962, "bader_charge_e": -1.7}}}, "gap_eV": {"r²SCAN+rVV10": 2.42, "HSE06": 3.26}}}, "changes": {"from": "GaN with Sc on 16.7% of the cation sites, stress-free", "the barrier to uniform reversal by the layered hexagonal structure, in meV per formula unit": {"r²SCAN+rVV10": 3.6, "r²SCAN": 3.7, "PBEsol": 4.1, "LDA": 4.5, "HSE06": 3.7, "methods_agree_on_the_sign": "yes"}, "the barrier on the lowest free path found, in meV per formula unit": {"r²SCAN+rVV10": -2.4, "r²SCAN": -2.7, "PBEsol": -2.0, "LDA": -1.8, "HSE06": -2.9, "methods_agree_on_the_sign": "too close to tell"}, "the polarisation that reverses by the layered hexagonal structure, in μC/cm²": {"r²SCAN+rVV10": 0.4, "r²SCAN": 0.4, "PBEsol": 0.4, "LDA": 0.5, "methods_agree_on_the_sign": "yes"}}, "r²SCAN+rVV10_structure_at_the_top_by_the_layered_hexagonal_structure": {"cell_A": [[10.139, 0.0, 0.0], [0.0, 11.707, 0.0], [0.0, 0.0, 9.194]], "fractional_positions": {"Ga": "0.0019 0.9982 0.9674; 0.1645 0.2481 0.9660; 0.0009 0.1638 0.2199; 0.1646 0.4098 0.2204; 0.9976 0.9982 0.4709; 0.1636 0.2517 0.4744; 0.9995 0.1652 0.7201; 0.1644 0.4152 0.7199; 0.0022 0.4988 0.9679; 0.1636 0.7490 0.9709; 0.9966 0.6638 0.2197; 0.9999 0.4998 0.4722; 0.1605 0.7477 0.4676; 0.0011 0.6651 0.7194; 0.1672 0.9160 0.7185; 0.3313 0.0058 0.9690; 0.4988 0.2552 0.9697; 0.3333 0.1732 0.2218; 0.4948 0.4193 0.2200; 0.5011 0.2569 0.4721; 0.3340 0.1706 0.7196; 0.4996 0.4187 0.7207; 0.3277 0.4956 0.9683; 0.5036 0.9190 0.2204; 0.3284 0.4961 0.4720; 0.3293 0.6647 0.7186; 0.5006 0.9194 0.7198; 0.8365 0.2520 0.9718; 0.6746 0.0026 0.4727; 0.8371 0.2499 0.4694; 0.6678 0.1705 0.7209; 0.8337 0.4161 0.7206; 0.6674 0.4986 0.9689; 0.8403 0.7446 0.9656; 0.6664 0.6692 0.2185; 0.8327 0.9110 0.2171; 0.6683 0.4990 0.4716; 0.8367 0.7485 0.4735; 0.6702 0.6645 0.7212; 0.8367 0.9146 0.7214", "Sc": "0.1646 0.9191 0.2181; 0.3362 0.0066 0.4731; 0.4992 0.7488 0.9666; 0.3262 0.6602 0.2212; 0.5039 0.7492 0.4730; 0.6704 0.0010 0.9648; 0.6663 0.1677 0.2230; 0.8334 0.4204 0.2200", "N": "0.9889 0.0022 0.2188; 0.1638 0.2456 0.2190; 0.0009 0.1644 0.4754; 0.1622 0.4152 0.4735; 0.0018 0.9987 0.7198; 0.1654 0.2494 0.7215; 0.9990 0.1644 0.9647; 0.1640 0.4126 0.9668; 0.0097 0.5023 0.2204; 0.1535 0.7472 0.2169; 0.9991 0.6641 0.4751; 0.1606 0.9125 0.4671; 0.9990 0.4987 0.7197; 0.1669 0.7506 0.7218; 0.0025 0.6628 0.9640; 0.1690 0.9176 0.9699; 0.3441 0.0083 0.2240; 0.4928 0.2580 0.2213; 0.3336 0.1814 0.4741; 0.5006 0.4214 0.4768; 0.3321 0.0025 0.7177; 0.5015 0.2515 0.7202; 0.3330 0.1706 0.9670; 0.4975 0.4201 0.9639; 0.3274 0.4870 0.2219; 0.5031 0.7544 0.2199; 0.3235 0.6620 0.4670; 0.5131 0.9232 0.4771; 0.3305 0.4994 0.7183; 0.4989 0.7483 0.7198; 0.3240 0.6599 0.9727; 0.4905 0.9228 0.9631; 0.6701 0.9924 0.2157; 0.8442 0.2480 0.2219; 0.6682 0.1695 0.4702; 0.8338 0.4158 0.4697; 0.6708 0.0027 0.7220; 0.8343 0.2507 0.7191; 0.6671 0.1775 0.9730; 0.8353 0.4170 0.9709; 0.6538 0.5058 0.2180; 0.8336 0.7462 0.2216; 0.6772 0.6614 0.4731; 0.8347 0.9150 0.4727; 0.6683 0.4987 0.7225; 0.8348 0.7490 0.7175; 0.6773 0.6627 0.9665; 0.8445 0.9078 0.9661"}}, "run_times": ["one route's r²SCAN+rVV10 relaxations and elastic bands in our DFT code, with starts and steps from PET-MAD (96 atoms): 2,195 s on 8 vCPUs (Intel Xeon).", "a search for paths with PET-MAD, and its r²SCAN+rVV10 saddles in our DFT code, 2 runs (96 atoms): 5,726 to 10,737 s each on 8 vCPUs (Intel Xeon).", "r²SCAN+rVV10 single points in our DFT code, with a search for lower electronic states and Bader charges (96 atoms): 1,169 s on 8 vCPUs (Intel Xeon).", "the phases, bands and saddle relaxed again in r²SCAN, in our DFT code, with steps from PET-MAD (96 atoms): 958 s on 8 vCPUs (Intel Xeon).", "r²SCAN single points in our DFT code, with a search for lower electronic states (96 atoms): 468 s on 8 vCPUs (Intel Xeon).", "the phases, bands and saddle relaxed again in PBEsol, in our DFT code, with steps from PET-MAD (96 atoms): 704 s on 8 vCPUs (Intel Xeon).", "PBEsol single points in our DFT code, with a search for lower electronic states (96 atoms): 230 s on 8 vCPUs (Intel Xeon).", "the phases, bands and saddle relaxed again in LDA, in our DFT code, with steps from PET-MAD (96 atoms): 498 s on 8 vCPUs (Intel Xeon).", "LDA single points in our DFT code, with a search for lower electronic states (96 atoms): 100 s on 8 vCPUs (Intel Xeon).", "HSE06 single points in our DFT code, with a search for lower electronic states (96 atoms): 42 s on one H100.", "r²SCAN+rVV10 single points in our DFT code, with a search for lower electronic states and Berry phases (96 atoms): 2,135 s on 8 vCPUs (Intel Xeon).", "r²SCAN single points in our DFT code, with a search for lower electronic states and Berry phases (96 atoms): 617 s on 8 vCPUs (Intel Xeon).", "PBEsol single points in our DFT code, with a search for lower electronic states and Berry phases (96 atoms): 411 s on 8 vCPUs (Intel Xeon).", "LDA single points in our DFT code, with a search for lower electronic states and Berry phases (96 atoms): 142 s on 8 vCPUs (Intel Xeon)."]}